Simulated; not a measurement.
{"series": "A free film of polar orthorhombic (Pca2₁) Hf0.5Zr0.5O2 with (001) faces, 6 layers of cations thick, in a 1×2 cell, at its crystal's own lattice, with n × (F⁻ added on the polarisation's positive face and O replaced by F on its negative one) in the cell", "what_changes": "the number n", "about": "These values are gathered from the members' own records, and the series may have further members that aren't given here. A pair of members is compared in the methods that have both. The methods disagree on it if two put it in opposite orders, each by more than any stated margin, and it's otherwise too close to tell if one is within that margin. Signs are counted likewise. A percentage is null where the mean size is within the margin. Agreement between methods doesn't show that they're right.", "quantities": [{"quantity": "the film's energy over the compound's usual crystal, against free HF and H2O at 0 K, in meV per cation", "methods_and_checks": ["Single points, in VASP unless another code is named, on r²SCAN+rVV10 structures that the learned potential PET-MAD searched, at 0 K with static nuclei. One-shot HSE06 is HSE06's energy and levels on r²SCAN+rVV10's orbitals, without self-consistency. It hasn't been checked against measurements. A search with twice the effort, from another seed, found a lower form, by over 0.02 J/m², in 3 of 34 films with an ending or moved ions that keep their phase. The largest gain was 0.09 J/m², or 8% of their mean surface energy. The records give the forms so found, but a film with no such start may have missed as much."], "members": [{"member": "n = 1", "note": "Its faces have over 11 μC/cm² of uncancelled charge.", "r²SCAN+rVV10": 500.6, "r²SCAN": 446.2, "PBEsol": 427.1, "LDA": 476.2, "one-shot HSE06": 425.0, "HSE06": 424.0}, {"member": "n = 3", "note": "A film that we count as having left this phase is 0.02 J/m² lower in r²SCAN+rVV10. Its faces have over 11 μC/cm² of uncancelled charge. It seems to have split into two opposed polar domains, so no shift is given.", "r²SCAN+rVV10": 223.9, "r²SCAN": 180.1, "PBEsol": 187.8, "LDA": 208.7, "one-shot HSE06": 182.5, "HSE06": 182.1}], "agreement": {"margin": 3.0, "all methods": {"on_each_member's_sign": {"agree": 2, "disagree": 0}, "on_each_pair's_order": {"agree": 1, "disagree": 0}}, "r²SCAN against r²SCAN+rVV10": {"on_each_member's_sign": {"agree": 2, "disagree": 0}, "on_each_pair's_order": {"agree": 1, "disagree": 0}, "mean_difference": -49.1, "mean_absolute_difference_as_percent_of_the_mean_size": 13.6, "mean_absolute_difference_in_changes_between_members_as_percent_of_their_mean_size": 3.8}, "PBEsol against r²SCAN+rVV10": {"on_each_member's_sign": {"agree": 2, "disagree": 0}, "on_each_pair's_order": {"agree": 1, "disagree": 0}, "mean_difference": -54.8, "mean_absolute_difference_as_percent_of_the_mean_size": 15.1, "mean_absolute_difference_in_changes_between_members_as_percent_of_their_mean_size": 13.5}, "LDA against r²SCAN+rVV10": {"on_each_member's_sign": {"agree": 2, "disagree": 0}, "on_each_pair's_order": {"agree": 1, "disagree": 0}, "mean_difference": -19.8, "mean_absolute_difference_as_percent_of_the_mean_size": 5.5, "mean_absolute_difference_in_changes_between_members_as_percent_of_their_mean_size": 3.3}, "one-shot HSE06 against r²SCAN+rVV10": {"on_each_member's_sign": {"agree": 2, "disagree": 0}, "on_each_pair's_order": {"agree": 1, "disagree": 0}, "mean_difference": -58.5, "mean_absolute_difference_as_percent_of_the_mean_size": 16.1, "mean_absolute_difference_in_changes_between_members_as_percent_of_their_mean_size": 12.4}, "HSE06 against r²SCAN+rVV10": {"on_each_member's_sign": {"agree": 2, "disagree": 0}, "on_each_pair's_order": {"agree": 1, "disagree": 0}, "mean_difference": -59.2, "mean_absolute_difference_as_percent_of_the_mean_size": 16.3, "mean_absolute_difference_in_changes_between_members_as_percent_of_their_mean_size": 12.6}}}, {"quantity": "the film's gap, in eV", "methods_and_checks": ["Single points, in VASP unless another code is named, on r²SCAN+rVV10 structures that the learned potential PET-MAD searched, at 0 K with static nuclei. One-shot HSE06 is HSE06's energy and levels on r²SCAN+rVV10's orbitals, without self-consistency. The crystals' ionisation energies in HSE06, one-shot or self-consistent, against 9 from photoemission on oxides and GaN: 7% off on average (our mark is 10%), and 3 are too large in size; the changes between them are 71% off (mark 50%), and 24 of 27 go the right way. This missed our marks. A search with twice the effort, from another seed, found a lower form, by over 0.02 J/m², in 3 of 34 films with an ending or moved ions that keep their phase. The largest gain was 0.09 J/m², or 8% of their mean surface energy. The records give the forms so found, but a film with no such start may have missed as much. One-shot gaps are wider than self-consistent ones by 10% in TiO2, 32% in CeO2, and within 5% of them in our other compounds that had both."], "members": [{"member": "n = 1", "note": "Its faces have over 11 μC/cm² of uncancelled charge.", "r²SCAN+rVV10": 4.0, "one-shot HSE06": 5.21, "HSE06": 5.14}, {"member": "n = 3", "note": "A film that we count as having left this phase is 0.02 J/m² lower in r²SCAN+rVV10. Its faces have over 11 μC/cm² of uncancelled charge. It seems to have split into two opposed polar domains, so no shift is given.", "r²SCAN+rVV10": 4.3, "one-shot HSE06": 5.55, "HSE06": 5.46}], "agreement": {"margin": 0.05, "all methods": {"on_each_member's_sign": {"agree": 2, "disagree": 0}, "on_each_pair's_order": {"agree": 1, "disagree": 0}}, "one-shot HSE06 against r²SCAN+rVV10": {"on_each_member's_sign": {"agree": 2, "disagree": 0}, "on_each_pair's_order": {"agree": 1, "disagree": 0}, "mean_difference": 1.23, "mean_absolute_difference_as_percent_of_the_mean_size": 29.6, "mean_absolute_difference_in_changes_between_members_as_percent_of_their_mean_size": 13.3}, "HSE06 against r²SCAN+rVV10": {"on_each_member's_sign": {"agree": 2, "disagree": 0}, "on_each_pair's_order": {"agree": 1, "disagree": 0}, "mean_difference": 1.15, "mean_absolute_difference_as_percent_of_the_mean_size": 27.7, "mean_absolute_difference_in_changes_between_members_as_percent_of_their_mean_size": 6.7}}}, {"quantity": "the vacuum's level beside the polarisation's negative face, over that beside its positive one, in eV", "methods_and_checks": ["Single points, in VASP unless another code is named, on r²SCAN+rVV10 structures that the learned potential PET-MAD searched, at 0 K with static nuclei. One-shot HSE06 is HSE06's energy and levels on r²SCAN+rVV10's orbitals, without self-consistency. It hasn't been checked against measurements. A search with twice the effort, from another seed, found a lower form, by over 0.02 J/m², in 3 of 34 films with an ending or moved ions that keep their phase. The largest gain was 0.09 J/m², or 8% of their mean surface energy. The records give the forms so found, but a film with no such start may have missed as much."], "members": [{"member": "n = 1", "note": "Its faces have over 11 μC/cm² of uncancelled charge.", "r²SCAN+rVV10": -0.39, "r²SCAN": -0.39, "PBEsol": -0.36, "LDA": -0.35}, {"member": "n = 3", "note": "A film that we count as having left this phase is 0.02 J/m² lower in r²SCAN+rVV10. Its faces have over 11 μC/cm² of uncancelled charge. It seems to have split into two opposed polar domains, so no shift is given.", "r²SCAN+rVV10": 0.15, "r²SCAN": 0.15, "PBEsol": 0.16, "LDA": 0.17}], "agreement": {"margin": 0.05, "all methods": {"on_each_member's_sign": {"agree": 2, "disagree": 0}, "on_each_pair's_order": {"agree": 1, "disagree": 0}}, "r²SCAN against r²SCAN+rVV10": {"on_each_member's_sign": {"agree": 2, "disagree": 0}, "on_each_pair's_order": {"agree": 1, "disagree": 0}, "mean_difference": 0.0, "mean_absolute_difference_as_percent_of_the_mean_size": 0.0, "mean_absolute_difference_in_changes_between_members_as_percent_of_their_mean_size": 0.0}, "PBEsol against r²SCAN+rVV10": {"on_each_member's_sign": {"agree": 2, "disagree": 0}, "on_each_pair's_order": {"agree": 1, "disagree": 0}, "mean_difference": 0.02, "mean_absolute_difference_as_percent_of_the_mean_size": 7.4, "mean_absolute_difference_in_changes_between_members_as_percent_of_their_mean_size": 3.7}, "LDA against r²SCAN+rVV10": {"on_each_member's_sign": {"agree": 2, "disagree": 0}, "on_each_pair's_order": {"agree": 1, "disagree": 0}, "mean_difference": 0.03, "mean_absolute_difference_as_percent_of_the_mean_size": 11.1, "mean_absolute_difference_in_changes_between_members_as_percent_of_their_mean_size": 3.7}}}]}